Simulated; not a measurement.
{"material": "ScGa₂ on AlAs(001)", "family": "metallic compounds on III–V and II–VI semiconductors", "design": {"semiconductor": "AlAs", "face": "(001)", "contact": "ScGa2"}, "name": "ScGa₂ on AlAs(001)", "semiconductor": "AlAs", "semiconductor_face": "(001)", "contact": "ScGa2", "contact_structure": "relaxed from COD 1523235", "contact_space_group": "Imma", "spin": "none, so any magnetic order is left out", "terminating_element": null, "segregated_element": null, "method": "Periodic cells of alternating semiconductor and contact, each with two interfaces and its own orientation of the contact, which takes the strain. The learned potential PET-MAD chose each cell's endings and arrangement. Our DFT code then relaxed all but the semiconductor's middle in r²SCAN (PAW, 480 eV). A barrier joins r²SCAN's Fermi level to the bulk's HSE06 band edges through the electrostatic potential in that middle, with spin–orbit coupling in the valence edge. It and the interface energy are means of the cell's two interfaces. The interface energy is against the bulk semiconductor and the strained contact, whose strain energy is the learned potential's, at the chemical potentials given, and against the pure element for any added atoms. A relaxation has settled once its forces are under 0.12 eV/Å and the next step promises under 0.03 eV, or once they are under 0.35 eV/Å and two steps have gained under 0.03 eV.", "check_against_measurements": {"summary": "This method failed its comparison with measurements on such contacts. Against 47 published barriers of cleanly laid contacts on III–V crystals, nearly all pure metals and two on an antimony-covered face, it was 0.30 eV off (root mean square), and 0.19 eV too low on average. The difference between two contacts on one crystal was 0.22 eV off, which is worse than the 0.17 eV of predicting none, though the difference between two semiconductors under one metal did beat that. These compounds, the ordered alloys and interface energies are unchecked. So these values are this method's, and aren't known to be a real contact's.", "properties": {}}, "notes": ["arsenic's chemical potential is against its layers as r²SCAN relaxed them, which lie much further apart than in grey arsenic", "every interface is clean and at 0 K; the search lets the outer 3 to 4 Å of each crystal mix, which for a reactive metal can take up most or all of the contact, as that may be only 11 Å thick", "the search is short and can miss the lowest arrangement, and the barriers have no image lowering or band bending", "the k-mesh is shifted to leave out the zone's centre, so states at a band's very edge aren't sampled; a negative barrier means that the Fermi level lies in the band, and its size is rough", "VASP supplied the band edges' small steps from the k-mesh to the true extrema, and the spin–orbit shift"], "caution": "Some of these results are doubtful; see the notes after them.", "electron_barrier_eV": 0.58, "hole_barrier_eV": 1.41, "hse06_band_gap_eV": 1.99, "interface_energy_J_per_m2": 0.56, "values_are": "means over the cells", "cells_without_a_result": 0, "barrier_standard_error_eV": 0.11, "barrier_standard_error_is": "from the difference between a cell's two interfaces", "chemical_potentials_against_the_elements_eV": {"Al": -0.63, "As": -0.63, "Sc": -0.96, "Ga": -0.48}, "cells": [{"contact_face": "(010)", "contact_strains_percent": [2.0, -1.8], "area_angstrom2": 64.4, "formula": "Al32As36Ga26Sc16", "electron_barrier_eV": 0.77, "hole_barrier_eV": 1.22, "interface_energy_J_per_m2": 0.43, "rough_electron_barriers_at_the_semiconductors_upper_and_lower_faces_from_the_field_in_its_middle_eV": [0.67, 0.88], "k_mesh": [4, 4, 1], "largest_force_eV_per_angstrom": 0.05, "relaxation_settled": true, "thickest_mixed_layer_angstrom": 0.0, "contact_atoms": 42, "contact_atoms_over_3.6_angstrom_from_the_semiconductors": 30, "structure_from_the_learned_potential": {"lattice_angstrom": [[8.028, 0.0, 0.0], [0.0, 8.028, 0.0], [3.406, 0.001, 36.21]], "species": ["Ga", "Ga", "Ga", "Ga", "Ga", "Ga", "Sc", "Sc", "Sc", "Sc", "Ga", "Ga", "As", "As", "As", "As", "Al", "Al", "Al", "Al", "As", "As", "As", "As", "Al", "Al", "Al", "Al", "As", "As", "As", "As", "Al", "Al", "Al", "Al", "As", "As", "As", "As", "Al", "Al", "Al", "Al", "As", "As", "As", "As", "Al", "Al", "Al", "Al", "As", "As", "As", "As", "Al", "Al", "Al", "Al", "As", "As", "As", "As", "Al", "Al", "Al", "Al", "As", "As", "As", "As", "Al", "Al", "Al", "Al", "As", "As", "As", "As", "Sc", "Sc", "Sc", "Sc", "Ga", "Ga", "Ga", "Ga", "Ga", "Ga", "Ga", "Ga", "Sc", "Sc", "Sc", "Sc", "Ga", "Ga", "Ga", "Ga", "Ga", "Ga", "Ga", "Ga", "Sc", "Sc", "Sc", "Sc", "Ga", "Ga"], "cartesian_positions_angstrom": [[1.47, 4.015, -15.234], [1.47, 8.029, -15.233], [5.512, 2.011, -14.746], [5.512, 6.025, -14.746], [4.001, 4.019, -14.806], [4.001, 8.033, -14.806], [2.34, 6.023, -13.316], [2.34, 2.009, -13.316], [7.39, 4.016, -13.265], [7.39, 8.03, -13.265], [4.784, 4.002, -12.38], [4.784, 8.016, -12.38], [0.079, 6.021, -11.581], [0.079, 2.007, -11.581], [3.932, 6.012, -11.142], [3.932, 1.998, -11.142], [6.141, 2.01, -10.03], [6.141, 6.024, -10.03], [1.851, 6.019, -9.872], [1.851, 2.005, -9.872], [6.072, 8.03, -8.573], [6.072, 4.016, -8.573], [1.962, 8.026, -8.479], [1.962, 4.012, -8.478], [4.04, 0.001, -7.141], [4.04, 4.014, -7.141], [8.001, 0.0, -7.061], [8.001, 4.014, -7.061], [4.022, 6.02, -5.71], [4.022, 2.007, -5.71], [8.02, 6.02, -5.661], [8.02, 2.006, -5.661], [6.021, 2.007, -4.257], [6.021, 6.021, -4.257], [2.007, 2.007, -4.257], [2.007, 6.021, -4.257], [6.021, 4.014, -2.838], [6.021, 0.0, -2.838], [2.007, 4.014, -2.838], [2.007, 0.0, -2.838], [0.0, 0.0, -1.419], [0.0, 4.014, -1.419], [4.014, 0.0, -1.419], [4.014, 4.014, -1.419], [0.0, 2.007, 0.0], [0.0, 6.021, 0.0], [4.014, 2.007, 0.0], [4.014, 6.021, 0.0], [2.007, 6.021, 1.419], [2.007, 2.007, 1.419], [6.021, 6.021, 1.419], [6.021, 2.007, 1.419], [2.007, 0.0, 2.838], [2.007, 4.014, 2.838], [6.021, 0.0, 2.838], [6.021, 4.014, 2.838], [4.014, 4.014, 4.257], [4.014, 0.0, 4.257], [8.028, 4.014, 4.257], [8.028, 0.0, 4.257], [4.038, 6.02, 5.673], [4.038, 2.006, 5.673], [8.005, 6.02, 5.708], [8.005, 2.006, 5.708], [2.029, 6.02, 7.048], [2.029, 2.007, 7.048], [5.998, 2.006, 7.146], [5.998, 6.02, 7.146], [2.055, 8.027, 8.453], [2.055, 4.013, 8.453], [5.96, 8.027, 8.613], [5.96, 4.013, 8.614], [0.062, 4.014, 9.832], [0.062, 8.027, 9.832], [3.923, 0.003, 10.049], [3.923, 4.017, 10.049], [0.209, 6.02, 11.302], [0.208, 2.006, 11.302], [3.911, 2.01, 11.569], [3.911, 6.024, 11.57], [1.691, 0.003, 12.65], [1.691, 4.017, 12.65], [6.269, 2.014, 12.996], [6.269, 6.028, 12.996], [3.384, 6.025, 14.136], [3.384, 2.011, 14.136], [4.824, 4.018, 14.516], [4.824, 0.004, 14.516], [7.407, 0.008, 14.736], [7.407, 4.022, 14.736], [0.883, 6.028, 14.848], [0.884, 2.014, 14.848], [2.59, 4.019, 16.185], [2.59, 0.005, 16.185], [5.599, 6.026, 16.279], [5.599, 2.012, 16.279], [7.401, 4.016, 17.449], [7.401, 0.002, 17.449], [0.856, 6.023, 17.501], [0.856, 2.009, 17.501], [3.372, 6.026, 18.139], [3.372, 2.012, 18.139], [4.862, 0.005, 18.284], [4.862, 4.019, 18.284], [6.696, 6.025, 19.481], [6.696, 2.011, 19.481], [1.629, 0.005, 19.448], [1.629, 4.018, 19.448], [3.363, 6.023, 20.778], [3.363, 2.009, 20.778]]}, "structure_relaxed_in_r2scan": {"lattice_angstrom": [[8.028, 0.0, 0.0], [0.0, 8.028, 0.0], [3.414, 0.003, 36.249]], "species": ["Ga", "Ga", "Ga", "Ga", "Ga", "Ga", "Sc", "Sc", "Sc", "Sc", "Ga", "Ga", "As", "As", "As", "As", "Al", "Al", "Al", "Al", "As", "As", "As", "As", "Al", "Al", "Al", "Al", "As", "As", "As", "As", "Al", "Al", "Al", "Al", "As", "As", "As", "As", "Al", "Al", "Al", "Al", "As", "As", "As", "As", "Al", "Al", "Al", "Al", "As", "As", "As", "As", "Al", "Al", "Al", "Al", "As", "As", "As", "As", "Al", "Al", "Al", "Al", "As", "As", "As", "As", "Al", "Al", "Al", "Al", "As", "As", "As", "As", "Sc", "Sc", "Sc", "Sc", "Ga", "Ga", "Ga", "Ga", "Ga", "Ga", "Ga", "Ga", "Sc", "Sc", "Sc", "Sc", "Ga", "Ga", "Ga", "Ga", "Ga", "Ga", "Ga", "Ga", "Sc", "Sc", "Sc", "Sc", "Ga", "Ga"], "cartesian_positions_angstrom": [[1.458, 4.015, -15.272], [1.458, 8.028, -15.272], [5.502, 2.008, -14.811], [5.502, 6.021, -14.811], [3.981, 4.015, -14.79], [3.981, 8.028, -14.79], [2.363, 6.021, -13.34], [2.363, 2.008, -13.339], [7.374, 4.015, -13.277], [7.374, 8.029, -13.277], [4.75, 4.011, -12.415], [4.75, 8.025, -12.415], [0.107, 6.021, -11.581], [0.107, 2.008, -11.581], [3.95, 6.018, -11.125], [3.95, 2.004, -11.125], [6.157, 2.008, -10.033], [6.157, 6.022, -10.033], [1.871, 6.02, -9.871], [1.871, 2.007, -9.871], [6.084, 8.028, -8.573], [6.084, 4.014, -8.573], [1.96, 8.027, -8.472], [1.96, 4.013, -8.472], [4.047, 0.0, -7.148], [4.047, 4.014, -7.148], [8.005, -0.0, -7.058], [8.005, 4.014, -7.058], [4.022, 6.021, -5.703], [4.022, 2.007, -5.703], [8.02, 6.021, -5.65], [8.02, 2.007, -5.65], [6.021, 2.007, -4.257], [6.021, 6.021, -4.257], [2.007, 2.007, -4.257], [2.007, 6.021, -4.257], [6.021, 4.014, -2.838], [6.021, 0.0, -2.838], [2.007, 4.014, -2.838], [2.007, 0.0, -2.838], [0.0, 0.0, -1.419], [0.0, 4.014, -1.419], [4.014, 0.0, -1.419], [4.014, 4.014, -1.419], [0.0, 2.007, 0.0], [0.0, 6.021, 0.0], [4.014, 2.007, 0.0], [4.014, 6.021, 0.0], [2.007, 6.021, 1.419], [2.007, 2.007, 1.419], [6.021, 6.021, 1.419], [6.021, 2.007, 1.419], [2.007, 0.0, 2.838], [2.007, 4.014, 2.838], [6.021, 0.0, 2.838], [6.021, 4.014, 2.838], [4.014, 4.014, 4.257], [4.014, 0.0, 4.257], [8.028, 4.014, 4.257], [8.028, 0.0, 4.257], [4.041, 6.021, 5.663], [4.041, 2.007, 5.663], [8.004, 6.021, 5.696], [8.004, 2.007, 5.696], [2.029, 6.021, 7.047], [2.029, 2.007, 7.047], [5.999, 2.007, 7.156], [5.999, 6.021, 7.156], [2.058, 8.028, 8.44], [2.058, 4.014, 8.44], [5.958, 8.028, 8.607], [5.958, 4.014, 8.607], [0.061, 4.015, 9.832], [0.061, 8.029, 9.832], [3.919, 0.002, 10.064], [3.919, 4.015, 10.064], [0.216, 6.022, 11.273], [0.216, 2.009, 11.273], [3.902, 2.008, 11.556], [3.902, 6.022, 11.556], [1.645, 0.002, 12.69], [1.645, 4.016, 12.69], [6.278, 2.009, 12.985], [6.278, 6.023, 12.985], [3.353, 6.023, 14.182], [3.353, 2.01, 14.182], [4.828, 4.016, 14.456], [4.828, 0.002, 14.456], [7.412, 0.003, 14.755], [7.412, 4.016, 14.755], [0.879, 6.023, 14.844], [0.879, 2.009, 14.844], [2.605, 4.017, 16.194], [2.605, 0.004, 16.194], [5.59, 6.024, 16.288], [5.59, 2.01, 16.288], [7.41, 4.017, 17.496], [7.41, 0.003, 17.496], [0.873, 6.024, 17.485], [0.873, 2.01, 17.485], [3.382, 6.024, 18.144], [3.382, 2.01, 18.144], [4.882, 0.004, 18.295], [4.882, 4.017, 18.295], [6.694, 6.024, 19.473], [6.694, 2.01, 19.473], [1.63, 0.003, 19.459], [1.63, 4.017, 19.459], [3.365, 6.024, 20.799], [3.365, 2.01, 20.799]]}}, {"contact_face": "(110)", "contact_strains_percent": [3.4, 2.0], "area_angstrom2": 64.4, "formula": "Al32As37Ga30Sc19", "electron_barrier_eV": 0.51, "hole_barrier_eV": 1.48, "interface_energy_J_per_m2": 0.55, "rough_electron_barriers_at_the_semiconductors_upper_and_lower_faces_from_the_field_in_its_middle_eV": [0.73, 0.29], "k_mesh": [4, 4, 1], "largest_force_eV_per_angstrom": 0.072, "relaxation_settled": true, "thickest_mixed_layer_angstrom": 1.2, "contact_atoms": 49, "contact_atoms_over_3.6_angstrom_from_the_semiconductors": 32, "structure_from_the_learned_potential": {"lattice_angstrom": [[8.028, 0.0, 0.0], [0.0, 8.028, 0.0], [-2.896, 0.093, 38.759]], "species": ["Ga", "Ga", "Ga", "Ga", "Sc", "Sc", "Ga", "Ga", "Ga", "Sc", "Sc", "Sc", "As", "As", "As", "As", "Al", "Al", "Al", "Al", "As", "As", "As", "As", "Al", "Al", "Al", "Al", "As", "As", "As", "As", "Al", "Al", "Al", "Al", "As", "As", "As", "As", "Al", "Al", "Al", "Al", "As", "As", "As", "As", "Al", "Al", "Al", "Al", "As", "As", "As", "As", "Al", "Al", "Al", "Al", "As", "As", "As", "As", "Al", "Al", "Al", "Al", "As", "As", "As", "As", "Al", "Al", "Al", "Al", "As", "As", "As", "As", "Sc", "Sc", "Ga", "As", "Ga", "Ga", "Sc", "Sc", "Ga", "Ga", "Ga", "Ga", "Sc", "Sc", "Ga", "Ga", "Ga", "Ga", "Sc", "Sc", "Ga", "Ga", "Ga", "Ga", "Sc", "Sc", "Ga", "Ga", "Ga", "Ga", "Sc", "Sc", "Ga", "Ga", "Ga", "Ga", "Sc", "Sc"], "cartesian_positions_angstrom": [[6.261, 0.309, -15.267], [2.361, 4.22, -15.24], [5.766, 5.82, -14.814], [2.041, 1.646, -14.745], [0.491, 6.568, -14.426], [4.667, 2.655, -14.236], [3.348, 6.074, -13.804], [7.76, 1.624, -13.74], [7.083, 4.221, -13.331], [5.724, 7.73, -12.558], [1.828, 3.904, -12.464], [2.064, 0.144, -12.27], [4.072, 1.964, -11.595], [8.015, 6.11, -11.603], [3.826, 5.968, -11.375], [0.108, 2.014, -11.272], [5.991, 5.959, -10.024], [6.004, 2.022, -9.992], [1.885, 6.067, -9.887], [2.163, 1.992, -9.876], [6.01, 7.999, -8.607], [6.02, 4.003, -8.564], [2.008, 4.031, -8.528], [2.017, 8.034, -8.463], [7.986, 0.007, -7.1], [8.014, 4.002, -7.099], [4.03, 4.035, -7.095], [4.057, 8.012, -7.086], [4.021, 6.019, -5.682], [4.019, 2.011, -5.71], [8.026, 6.018, -5.708], [8.015, 2.005, -5.695], [6.021, 2.007, -4.257], [6.021, 6.021, -4.257], [2.007, 2.007, -4.257], [2.007, 6.021, -4.257], [6.021, 4.014, -2.838], [6.021, 0.0, -2.838], [2.007, 4.014, -2.838], [2.007, 0.0, -2.838], [0.0, 0.0, -1.419], [0.0, 4.014, -1.419], [4.014, 0.0, -1.419], [4.014, 4.014, -1.419], [0.0, 2.007, 0.0], [0.0, 6.021, 0.0], [4.014, 2.007, 0.0], [4.014, 6.021, 0.0], [2.007, 6.021, 1.419], [2.007, 2.007, 1.419], [6.021, 6.021, 1.419], [6.021, 2.007, 1.419], [2.007, 0.0, 2.838], [2.007, 4.014, 2.838], [6.021, 0.0, 2.838], [6.021, 4.014, 2.838], [4.014, 4.014, 4.257], [4.014, 0.0, 4.257], [8.028, 4.014, 4.257], [8.028, 0.0, 4.257], [4.009, 6.022, 5.68], [4.019, 1.996, 5.711], [8.016, 6.033, 5.691], [8.037, 2.001, 5.675], [2.007, 6.09, 7.082], [6.052, 2.021, 7.099], [6.002, 5.985, 7.098], [1.993, 1.962, 7.106], [1.923, 4.041, 8.41], [6.114, 8.008, 8.5], [5.962, 4.001, 8.571], [2.108, 8.023, 8.641], [3.822, 4.013, 9.879], [0.028, 3.989, 9.916], [0.028, 7.907, 9.979], [4.227, 0.173, 10.017], [4.188, 6.019, 11.225], [7.74, 1.936, 11.252], [3.875, 2.176, 11.497], [0.002, 5.888, 11.624], [6.063, 3.78, 12.36], [2.522, 7.809, 12.59], [1.489, 4.573, 13.202], [5.122, 0.137, 13.59], [0.562, 2.186, 13.498], [3.964, 5.457, 13.611], [7.308, 6.693, 14.245], [3.453, 2.561, 14.214], [6.267, 2.005, 14.839], [1.937, 6.115, 15.094], [1.449, 0.555, 15.208], [5.618, 4.456, 15.192], [0.358, 3.796, 15.926], [4.314, 7.68, 16.048], [7.158, 0.51, 16.665], [3.206, 4.502, 16.601], [2.64, 1.986, 16.954], [6.569, 5.991, 17.001], [1.416, 6.74, 17.732], [5.459, 2.704, 17.634], [4.23, 5.979, 18.396], [0.294, 1.993, 18.33], [7.724, 4.488, 18.68], [3.648, 0.495, 18.746], [2.524, 3.759, 19.372], [6.53, 7.782, 19.382], [1.316, 0.495, 20.074], [5.393, 4.488, 20.026], [4.808, 2.001, 20.391], [0.757, 5.974, 20.435], [3.61, 6.68, 21.137], [7.613, 2.684, 21.129], [6.48, 5.949, 21.768], [2.478, 1.983, 21.745], [1.842, 4.47, 22.134], [5.842, 0.531, 22.137], [4.696, 3.764, 22.764], [0.658, 7.792, 22.753]]}, "structure_relaxed_in_r2scan": {"lattice_angstrom": [[8.028, 0.0, 0.0], [0.0, 8.028, 0.0], [-2.928, 0.108, 38.816]], "species": ["Ga", "Ga", "Ga", "Ga", "Sc", "Sc", "Ga", "Ga", "Ga", "Sc", "Sc", "Sc", "As", "As", "As", "As", "Al", "Al", "Al", "Al", "As", "As", "As", "As", "Al", "Al", "Al", "Al", "As", "As", "As", "As", "Al", "Al", "Al", "Al", "As", "As", "As", "As", "Al", "Al", "Al", "Al", "As", "As", "As", "As", "Al", "Al", "Al", "Al", "As", "As", "As", "As", "Al", "Al", "Al", "Al", "As", "As", "As", "As", "Al", "Al", "Al", "Al", "As", "As", "As", "As", "Al", "Al", "Al", "Al", "As", "As", "As", "As", "Sc", "Sc", "Ga", "As", "Ga", "Ga", "Sc", "Sc", "Ga", "Ga", "Ga", "Ga", "Sc", "Sc", "Ga", "Ga", "Ga", "Ga", "Sc", "Sc", "Ga", "Ga", "Ga", "Ga", "Sc", "Sc", "Ga", "Ga", "Ga", "Ga", "Sc", "Sc", "Ga", "Ga", "Ga", "Ga", "Sc", "Sc"], "cartesian_positions_angstrom": [[6.252, 0.32, -15.287], [2.441, 4.273, -15.291], [5.743, 5.803, -14.861], [2.023, 1.707, -14.801], [0.456, 6.525, -14.416], [4.639, 2.604, -14.285], [3.289, 6.106, -13.764], [7.792, 1.523, -13.738], [7.04, 4.162, -13.404], [5.667, 7.679, -12.628], [1.752, 3.9, -12.546], [2.015, 0.149, -12.304], [4.065, 1.966, -11.583], [8.047, 6.136, -11.574], [3.821, 5.93, -11.351], [0.109, 2.049, -11.255], [6.024, 5.973, -10.037], [5.997, 2.021, -9.998], [1.88, 6.081, -9.883], [2.17, 2.009, -9.869], [6.015, 8.005, -8.586], [6.018, 4.013, -8.559], [2.009, 4.043, -8.504], [2.028, 8.051, -8.444], [7.992, 0.012, -7.108], [8.012, 4.001, -7.107], [4.029, 4.041, -7.102], [4.062, 8.016, -7.086], [4.024, 6.023, -5.663], [4.022, 2.018, -5.689], [8.025, 6.02, -5.693], [8.017, 2.006, -5.676], [6.021, 2.007, -4.257], [6.021, 6.021, -4.257], [2.007, 2.007, -4.257], [2.007, 6.021, -4.257], [6.021, 4.014, -2.838], [6.021, 0.0, -2.838], [2.007, 4.014, -2.838], [2.007, 0.0, -2.838], [0.0, 0.0, -1.419], [0.0, 4.014, -1.419], [4.014, 0.0, -1.419], [4.014, 4.014, -1.419], [0.0, 2.007, 0.0], [0.0, 6.021, 0.0], [4.014, 2.007, 0.0], [4.014, 6.021, 0.0], [2.007, 6.021, 1.419], [2.007, 2.007, 1.419], [6.021, 6.021, 1.419], [6.021, 2.007, 1.419], [2.007, 0.0, 2.838], [2.007, 4.014, 2.838], [6.021, 0.0, 2.838], [6.021, 4.014, 2.838], [4.014, 4.014, 4.257], [4.014, 0.0, 4.257], [8.028, 4.014, 4.257], [8.028, 0.0, 4.257], [4.01, 6.023, 5.664], [4.02, 1.999, 5.69], [8.012, 6.03, 5.673], [8.035, 2.001, 5.66], [2.004, 6.082, 7.082], [6.051, 2.021, 7.106], [5.999, 5.98, 7.108], [1.994, 1.957, 7.108], [1.917, 4.034, 8.393], [6.112, 8.008, 8.482], [5.957, 3.996, 8.562], [2.103, 8.018, 8.611], [3.808, 4.007, 9.887], [0.03, 3.986, 9.92], [0.033, 7.894, 9.982], [4.219, 0.138, 10.008], [4.23, 5.993, 11.215], [7.74, 1.929, 11.238], [3.849, 2.149, 11.477], [-0.002, 5.883, 11.597], [6.099, 3.755, 12.405], [2.604, 7.827, 12.663], [1.449, 4.57, 13.233], [5.164, 0.171, 13.579], [0.564, 2.187, 13.492], [3.93, 5.418, 13.596], [7.309, 6.689, 14.242], [3.47, 2.561, 14.226], [6.272, 2.032, 14.864], [1.95, 6.14, 15.079], [1.462, 0.561, 15.193], [5.591, 4.481, 15.216], [0.362, 3.815, 15.94], [4.331, 7.71, 16.022], [7.214, 0.538, 16.681], [3.199, 4.493, 16.59], [2.629, 1.981, 16.952], [6.611, 6.021, 16.979], [1.443, 6.742, 17.761], [5.464, 2.714, 17.637], [4.246, 5.964, 18.39], [0.273, 2.027, 18.373], [7.726, 4.528, 18.682], [3.671, 0.479, 18.721], [2.526, 3.774, 19.365], [6.545, 7.77, 19.386], [1.327, 0.507, 20.098], [5.383, 4.474, 20.061], [4.798, 1.977, 20.395], [0.758, 5.997, 20.451], [3.586, 6.704, 21.14], [7.602, 2.694, 21.147], [6.449, 5.956, 21.802], [2.471, 1.997, 21.766], [1.842, 4.465, 22.123], [5.844, 0.524, 22.171], [4.716, 3.709, 22.797], [0.638, 7.792, 22.805]]}}, {"contact_face": "(011)", "contact_strains_percent": [6.0, -3.4], "area_angstrom2": 64.4, "formula": "Al32As36Ga34Sc22", "electron_barrier_eV": 0.46, "hole_barrier_eV": 1.54, "interface_energy_J_per_m2": 0.7, "rough_electron_barriers_at_the_semiconductors_upper_and_lower_faces_from_the_field_in_its_middle_eV": [0.69, 0.23], "k_mesh": [6, 2, 1], "largest_force_eV_per_angstrom": 0.07, "relaxation_settled": true, "thickest_mixed_layer_angstrom": 0.0, "contact_atoms": 56, "contact_atoms_over_3.6_angstrom_from_the_semiconductors": 39, "structure_from_the_learned_potential": {"lattice_angstrom": [[4.014, 4.014, 0.0], [-8.028, 8.028, 0.0], [0.116, 2.376, 40.361]], "species": ["Ga", "Ga", "Ga", "Sc", "Sc", "Sc", "Ga", "Ga", "Ga", "Ga", "Ga", "Ga", "Sc", "Sc", "Sc", "Sc", "As", "As", "As", "As", "Al", "Al", "Al", "Al", "As", "As", "As", "As", "Al", "Al", "Al", "Al", "As", "As", "As", "As", "Al", "Al", "Al", "Al", "As", "As", "As", "As", "Al", "Al", "Al", "Al", "As", "As", "As", "As", "Al", "Al", "Al", "Al", "As", "As", "As", "As", "Al", "Al", "Al", "Al", "As", "As", "As", "As", "Al", "Al", "Al", "Al", "As", "As", "As", "As", "Al", "Al", "Al", "Al", "As", "As", "As", "As", "Sc", "Sc", "Sc", "Ga", "Ga", "Sc", "Sc", "Sc", "Ga", "Ga", "Ga", "Ga", "Ga", "Ga", "Ga", "Ga", "Ga", "Ga", "Ga", "Sc", "Sc", "Sc", "Sc", "Sc", "Sc", "Ga", "Ga", "Ga", "Ga", "Ga", "Ga", "Ga", "Ga", "Ga", "Ga", "Ga", "Ga", "Sc", "Sc", "Sc"], "cartesian_positions_angstrom": [[-4.651, 5.836, -16.213], [-0.634, 4.606, -15.988], [-4.543, 11.166, -15.798], [-5.727, 8.576, -15.851], [-1.677, 1.936, -15.825], [-1.722, 7.25, -15.828], [1.142, 3.237, -14.907], [-2.975, 4.737, -14.81], [-2.648, 9.862, -14.635], [-3.955, 7.308, -14.109], [0.258, 1.117, -14.002], [0.303, 6.49, -13.964], [-0.996, 3.818, -13.11], [-1.834, 8.107, -12.5], [2.225, 4.104, -12.457], [-6.019, 7.913, -12.298], [-4.099, 5.998, -11.545], [-4.039, 10.017, -11.533], [0.034, 5.939, -11.515], [0.148, 2.024, -11.397], [-2.086, 5.963, -10.047], [-1.938, 2.038, -9.962], [-2.062, 10.032, -9.906], [-5.895, 10.044, -9.85], [-2.013, 7.968, -8.593], [-2.013, 4.027, -8.56], [2.015, 4.06, -8.524], [-6.026, 8.017, -8.493], [-0.014, 8.017, -7.12], [-3.996, 8.005, -7.096], [-0.008, 4.032, -7.102], [4.005, 4.031, -7.066], [0.0, 2.03, -5.692], [-0.002, 6.028, -5.699], [-4.014, 6.0, -5.702], [-4.012, 10.024, -5.702], [-2.007, 10.034, -4.257], [2.007, 2.007, -4.257], [-2.007, 2.007, -4.257], [-2.007, 6.021, -4.257], [-6.021, 8.028, -2.838], [2.007, 4.014, -2.838], [-2.007, 4.014, -2.838], [-2.007, 8.028, -2.838], [0.0, 8.028, -1.419], [-4.014, 8.028, -1.419], [0.0, 0.0, -1.419], [0.0, 4.014, -1.419], [-4.014, 6.021, 0.0], [-4.014, 10.034, 0.0], [0.0, 2.007, 0.0], [0.0, 6.021, 0.0], [-2.007, 2.007, 1.419], [-2.007, 6.021, 1.419], [-2.007, 10.034, 1.419], [2.007, 2.007, 1.419], [-2.007, 4.014, 2.838], [-2.007, 8.028, 2.838], [-6.021, 8.028, 2.838], [2.007, 4.014, 2.838], [0.0, 0.0, 4.257], [0.0, 4.014, 4.257], [-4.014, 4.014, 4.257], [-4.014, 8.028, 4.257], [-0.011, 2.01, 5.7], [0.012, 6.017, 5.685], [-4.01, 6.017, 5.697], [-4.021, 10.039, 5.681], [-2.025, 10.026, 7.088], [2.007, 2.043, 7.094], [-1.984, 5.976, 7.092], [-2.015, 2.03, 7.126], [-6.031, 8.044, 8.475], [-1.971, 7.981, 8.496], [1.964, 4.047, 8.551], [-1.983, 4.019, 8.618], [-4.018, 7.783, 9.83], [-0.006, 0.1, 9.894], [-4.031, 4.025, 10.001], [0.034, 4.088, 10.085], [-3.898, 9.942, 10.984], [-0.155, 2.003, 11.507], [-3.919, 5.995, 11.603], [-0.139, 6.132, 11.7], [-2.01, 3.789, 12.446], [-2.011, 8.342, 12.442], [-5.821, 9.837, 12.706], [-6.911, 7.178, 12.845], [0.572, 3.398, 14.408], [-4.655, 7.02, 14.402], [-0.428, 5.94, 14.444], [3.285, 4.526, 14.478], [-3.524, 4.576, 14.685], [-3.734, 9.719, 14.67], [-1.8, 2.941, 15.365], [-1.949, 8.134, 15.379], [-6.157, 9.506, 15.511], [-6.976, 7.394, 16.617], [-2.885, 6.164, 16.654], [1.16, 4.884, 16.604], [2.654, 3.103, 17.467], [-5.294, 5.802, 17.492], [-1.244, 4.469, 17.446], [-0.224, 1.801, 17.562], [-4.224, 8.532, 17.498], [-0.175, 7.201, 17.536], [-3.193, 11.041, 19.513], [-3.124, 5.71, 19.496], [0.894, 4.407, 19.463], [-6.101, 9.763, 19.532], [-2.059, 8.42, 19.498], [-2.017, 3.105, 19.508], [-0.451, 1.426, 20.475], [-4.468, 8.103, 20.394], [-0.391, 6.807, 20.443], [2.572, 3.317, 21.572], [-5.362, 6.013, 21.533], [-1.329, 4.682, 21.57], [0.22, 3.022, 22.588], [-3.722, 9.782, 22.424], [-3.717, 4.425, 22.501], [1.372, 5.743, 22.522], [-6.76, 8.416, 22.537], [-2.608, 7.112, 22.411]]}, "structure_relaxed_in_r2scan": {"lattice_angstrom": [[4.014, 4.014, 0.0], [-8.028, 8.028, 0.0], [0.129, 2.388, 40.337]], "species": ["Ga", "Ga", "Ga", "Sc", "Sc", "Sc", "Ga", "Ga", "Ga", "Ga", "Ga", "Ga", "Sc", "Sc", "Sc", "Sc", "As", "As", "As", "As", "Al", "Al", "Al", "Al", "As", "As", "As", "As", "Al", "Al", "Al", "Al", "As", "As", "As", "As", "Al", "Al", "Al", "Al", "As", "As", "As", "As", "Al", "Al", "Al", "Al", "As", "As", "As", "As", "Al", "Al", "Al", "Al", "As", "As", "As", "As", "Al", "Al", "Al", "Al", "As", "As", "As", "As", "Al", "Al", "Al", "Al", "As", "As", "As", "As", "Al", "Al", "Al", "Al", "As", "As", "As", "As", "Sc", "Sc", "Sc", "Ga", "Ga", "Sc", "Sc", "Sc", "Ga", "Ga", "Ga", "Ga", "Ga", "Ga", "Ga", "Ga", "Ga", "Ga", "Ga", "Sc", "Sc", "Sc", "Sc", "Sc", "Sc", "Ga", "Ga", "Ga", "Ga", "Ga", "Ga", "Ga", "Ga", "Ga", "Ga", "Ga", "Ga", "Sc", "Sc", "Sc"], "cartesian_positions_angstrom": [[-4.638, 5.88, -16.164], [-0.601, 4.628, -15.983], [-4.495, 11.228, -15.708], [-5.655, 8.602, -15.815], [-1.683, 1.95, -15.797], [-1.669, 7.264, -15.801], [1.169, 3.223, -14.942], [-2.961, 4.574, -14.981], [-2.627, 9.83, -14.601], [-3.91, 7.233, -14.093], [0.3, 1.149, -14.006], [0.299, 6.47, -13.906], [-0.936, 3.875, -13.181], [-1.818, 8.098, -12.516], [2.292, 4.118, -12.526], [-5.988, 7.863, -12.336], [-4.112, 5.986, -11.505], [-4.052, 10.012, -11.514], [0.03, 5.948, -11.453], [0.1, 2.026, -11.386], [-2.092, 5.955, -10.036], [-1.951, 2.036, -9.944], [-2.086, 10.034, -9.896], [-5.937, 10.051, -9.875], [-2.032, 7.974, -8.572], [-2.026, 4.025, -8.529], [2.012, 4.047, -8.5], [-6.041, 8.028, -8.485], [-0.029, 8.02, -7.124], [-4.014, 8.01, -7.102], [-0.01, 4.03, -7.106], [4.002, 4.028, -7.066], [-0.002, 2.029, -5.673], [-0.005, 6.028, -5.683], [-4.018, 6.006, -5.686], [-4.013, 10.024, -5.681], [-2.007, 10.034, -4.257], [2.007, 2.007, -4.257], [-2.007, 2.007, -4.257], [-2.007, 6.021, -4.257], [-6.021, 8.028, -2.838], [2.007, 4.014, -2.838], [-2.007, 4.014, -2.838], [-2.007, 8.028, -2.838], [0.0, 8.028, -1.419], [-4.014, 8.028, -1.419], [0.0, 0.0, -1.419], [0.0, 4.014, -1.419], [-4.014, 6.021, 0.0], [-4.014, 10.034, 0.0], [0.0, 2.007, 0.0], [0.0, 6.021, 0.0], [-2.007, 2.007, 1.419], [-2.007, 6.021, 1.419], [-2.007, 10.034, 1.419], [2.007, 2.007, 1.419], [-2.007, 4.014, 2.838], [-2.007, 8.028, 2.838], [-6.021, 8.028, 2.838], [2.007, 4.014, 2.838], [0.0, 0.0, 4.257], [0.0, 4.014, 4.257], [-4.014, 4.014, 4.257], [-4.014, 8.028, 4.257], [-0.013, 2.01, 5.682], [0.011, 6.018, 5.667], [-4.008, 6.017, 5.68], [-4.027, 10.039, 5.663], [-2.028, 10.017, 7.084], [2.001, 2.037, 7.097], [-1.984, 5.984, 7.098], [-2.017, 2.042, 7.127], [-6.028, 8.032, 8.458], [-1.969, 7.99, 8.484], [1.944, 4.051, 8.526], [-1.996, 4.024, 8.601], [-4.013, 7.771, 9.836], [-0.021, 0.086, 9.857], [-4.037, 4.053, 10.016], [0.022, 4.104, 10.084], [-3.887, 9.949, 10.953], [-0.163, 1.985, 11.448], [-3.849, 5.989, 11.588], [-0.133, 6.156, 11.678], [-1.993, 3.752, 12.488], [-2.027, 8.414, 12.486], [-5.838, 9.823, 12.696], [-6.971, 7.177, 12.881], [0.558, 3.371, 14.456], [-4.639, 7.023, 14.391], [-0.45, 5.927, 14.433], [3.282, 4.577, 14.455], [-3.566, 4.564, 14.694], [-3.718, 9.699, 14.676], [-1.838, 2.95, 15.386], [-1.963, 8.091, 15.419], [-6.123, 9.5, 15.524], [-7.006, 7.402, 16.587], [-2.922, 6.14, 16.652], [1.147, 4.874, 16.578], [2.656, 3.119, 17.491], [-5.319, 5.807, 17.48], [-1.238, 4.489, 17.447], [-0.206, 1.822, 17.53], [-4.198, 8.537, 17.496], [-0.155, 7.206, 17.511], [-3.196, 11.026, 19.513], [-3.137, 5.686, 19.518], [0.909, 4.396, 19.483], [-6.087, 9.755, 19.55], [-2.02, 8.419, 19.506], [-1.992, 3.085, 19.504], [-0.427, 1.393, 20.454], [-4.434, 8.086, 20.366], [-0.366, 6.781, 20.417], [2.552, 3.326, 21.601], [-5.382, 6.051, 21.574], [-1.321, 4.688, 21.56], [0.212, 3.016, 22.574], [-3.734, 9.774, 22.403], [-3.71, 4.43, 22.447], [1.419, 5.778, 22.49], [-6.753, 8.431, 22.537], [-2.576, 7.125, 22.397]]}}], "notes_on_the_results": {"notes": ["in cells 1, 2 and 3 the two interfaces together are rich in the semiconductor's anions, as the search could choose among a face's endings and add atoms; a real contact with fewer to draw on could have another barrier", "the chemical potentials given are in the middle of the range that the two crystals allow; the search could add or remove atoms at those, as if from a reservoir, and the interface energy includes what that gained; had the two crystals been their only source, with pure elements left over, the same cells would give about 1.4 J/m², or less if those elements reacted in turn"]}, "run_times": ["structure search with the learned potential PET-MAD, 3 runs (110 to 124 atoms): 558 to 656 s each on 16 vCPUs (AMD EPYC).", "r²SCAN relaxation in our DFT code, 3 runs (110 to 124 atoms): 70 to 83 s each on 16 vCPUs (AMD EPYC, Intel Xeon).", "r²SCAN single point in our DFT code (110 atoms): 331 s on 16 vCPUs (AMD EPYC).", "r²SCAN single point in our DFT code, 2 runs (118 to 124 atoms): 86 to 112 s each on 16 vCPUs (AMD EPYC)."]}